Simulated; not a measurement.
{"formula": "Sc8CuAg2", "space_group": "C2/m", "property": "magnetic ground state among collinear orders", "method": {"name": "r²SCAN", "program": "dft", "known_error": "On metals with no moment on V to Ni or in an f shell in our tests, it told rightly whether a magnet has a net moment or is an antiferromagnet in 4 of 7, gave moments to 7 of 18 that have no magnetic order, and made weak magnets' moments several times too large. Its competing phases and elements may have used any of our builds. Put on one zero, their energies agreed within 0.13 meV per atom in nine of ten, but about one magnetic run in fifty ended in another state."}, "notes": ["The moments are spins alone, and a site's is that within a sphere whose radius is about 0.4 of its atom's shortest bond.", "A label such as Sc1 counts that element's sites, in the structure's order."], "caution": "Some of these results are doubtful; see the notes after them.", "structure": {"cell": {"a": 16.148, "b": 4.861, "c": 6.383, "beta": 107.82}, "sites": [["Sc", "4i", 0.0925, 0, 0.4443], ["Sc", "4i", 0.1619, 0, 0.9669], ["Sc", "4i", 0.3026, 0, 0.7018], ["Sc", "4i", 0.4742, 0, 0.2159], ["Cu", "2a", 0, 0, 0], ["Ag", "4i", 0.3164, 0, 0.2901]], "relaxed_in": "r²SCAN", "starting_structure": "a calculated one from the Alexandria database"}, "values": {"magnetic_order": "antiferromagnetic", "kind_of_order_is_decided_in_this_method": true, "net_moment_μB_per_formula_unit": 0.0, "site_moments_μB": {"Sc1": [0.24, -0.24], "Sc4": [0.1, -0.1], "Cu": [0.05, -0.05]}, "list_of_orders": [{"order": "the ground state's order (spins opposed in none of the Sc1–Sc1 pairs at 4.86 Å, all at 5.49 Å and none at 5.53 Å)", "energy_meV_per_magnetic_atom": -3.7}, {"order": "parallel spins", "energy_meV_per_magnetic_atom": 0}, {"order": "spins opposed in all of the Sc1–Sc1 pairs at 4.86 Å, half at 5.49 Å and none at 5.53 Å", "energy_meV_per_magnetic_atom": 1.1}, {"order": "spins opposed in none of the Sc1–Sc1 pairs at 4.86 Å, none at 5.49 Å and all at 5.53 Å", "energy_meV_per_magnetic_atom": 2.1}]}, "ground_state": {"method": "r²SCAN", "program": "dft", "energy_above_hull_meV_per_atom": 40}, "notes_on_the_results": {"notes": ["By their coarse meshes of k-points, the list's energies can be several meV off.", "Spins are parallel out to 4.86 Å, and opposed in all of the Sc1–Sc1 pairs at 5.48 Å and in none at 5.54 Å. The spins form alternating (101) layers, 2.6 Å apart. DFT often gives a metal weak moments that the real one lacks, so this one's may not be real.", "This is the lowest state found from 13 collinear starts. The list's distances and energies, per magnetic atom, are from rougher runs with fewer k-points, on the structure relaxed from parallel spins. With the two compared states relaxed and with the full k-points, this state lies 4.5 meV per magnetic atom below parallel spins. The list leaves out the state without moments, which lies at +14.8. The atoms that count as magnetic here are 1/4 of the Sc."]}}